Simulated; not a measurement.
{"formula": "Zr6Pb2O", "space_group": "P4/mnc", "property": "electric field gradients and quadrupole couplings", "method": {"name": "r²SCAN", "program": "dft", "known_error": "In our tests on 74 crystals, 83 quadrupole couplings of various elements lay typically 10% from the measured ones, and within 25% four times in five, though small ones can be far off."}, "notes": ["The gradients are for atoms at rest. Vzz is the tensor's principal value of largest size. A coupling is the size of eQVzz/h, for the isotope's tabulated quadrupole moment Q (Stone, IAEA, INDC(NDS)-0833, 2021). A site's number counts its element's sites in the structure's order.", "Spin–orbit coupling is left out, which can move the gradients at and beside Pb. In our tests it moved some heavy elements' by next to nothing, and Bi's in Bi₂Se₃ by over half.", "We haven't compared a gradient at Pb with measurement, so the known error doesn't cover it."], "caution": "Some of these results are doubtful; see the notes after them.", "values": {"sites": {"Zr1": {"Vzz_1e21_V_per_m2": -8.73, "asymmetry": 0.0, "isotope": "91Zr", "quadrupole_coupling_size_MHz": 37.2, "highest_NQR_line_MHz": 11.1}, "Zr2": {"Vzz_1e21_V_per_m2": -7.81, "asymmetry": 0.08, "isotope": "91Zr", "quadrupole_coupling_size_MHz": 33.3, "highest_NQR_line_MHz": 9.96}, "Pb": {"Vzz_1e21_V_per_m2": -16.3, "asymmetry": 0.53}, "O": {"Vzz_1e21_V_per_m2": 2.1, "asymmetry": 0.0, "Vzz_axis": "along c (towards a neighbouring Zr)", "isotope": "17O", "quadrupole_coupling_size_MHz": 1.3, "highest_NQR_line_MHz": 0.39}}}, "structure": {"cell": {"a": 6.163, "c": 9.726}, "sites": [["Zr", "4e", 0, 0, 0.2497], ["Zr", "8h", 0.2261, 0.2869, 0], ["Pb", "4d", 0, 0.5, 0.25], ["O", "2a", 0, 0, 0]], "relaxed_in": "r²SCAN", "starting_structure": "a calculated one from the Alexandria database"}, "ground_state": {"method": "r²SCAN", "program": "dft", "energy_above_hull_meV_per_atom": 124, "magnetic_order": "none"}, "notes_on_the_results": {"notes": ["By Löwdin's projections, O's p orbital along the axis of Vzz holds 1.63 electrons, and the two across it 1.65 each on average. These counts move charge from anions to cations, so they compare only between sites with like neighbours, and to about 0.03 electron. In our tests an imbalance of under 0.2 electron followed the gradient poorly.", "At Zr1, Zr2 and Pb, a coarser mesh of k-points may change the gradient by up to a quarter, or by 0.04 × 10²¹ V/m² where it is small."]}, "run_times": {"this_property": ["r²SCAN single point with electric field gradients, 2 runs (18 atoms): 11 s (256 k-points) and 17 s (512 k-points) on 16 vCPUs (AMD EPYC).", "r²SCAN single point (18 atoms, 256 k-points): 16 s on 16 vCPUs (AMD EPYC).", "Together these used 12 vCPU-minutes."]}}